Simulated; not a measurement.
{"formula": "VOF2", "space_group": "Cc", "property": "magnetic ground state among collinear orders", "method": {"name": "r²SCAN+U (U = 1 eV on V)", "program": "dft", "known_error": "On oxides and halides with a U in our tests, it told rightly whether a magnet has a net moment or is an antiferromagnet in 158 of 184, missed measured ordered moments by 0.3 μB on average, and gave an order to 10 of 11 that really have none. Its competing phases and elements may have used any of our builds. Put on one zero, their energies agreed within 0.13 meV per atom in nine of ten, but about one magnetic run in fifty ended in another state."}, "notes": ["The moments are spins alone, and a site's is that within a sphere whose radius is about 0.4 of its atom's shortest bond.", "A label such as V1 counts that element's sites, in the structure's order.", "In our tests on five chlorides and bromides, the gap in r²SCAN with a U was up to 1.5 eV too narrow. We have tested no fluoride, whose gap may be several eV too narrow.", "A U can give moments to a compound with one d electron that really has none, as it does the metal SrVO₃, and VO₂, whose ions really pair."], "caution": "Some of these results are doubtful; see the notes after them.", "values": {"magnetic_order": "ferrimagnetic", "kind_of_order_is_decided_in_this_method": true, "net_moment_μB_per_formula_unit": 0.33, "magnetisation_T": 0.078, "site_moments_μB": {"V1": 0.82, "V2": 0.7, "V3": -0.74, "O1": -0.15, "O2": -0.12, "O3": 0.11}, "list_of_orders": [{"order": "the ground state's order (spins opposed in none of the V1–V2 pairs at 3.51 Å, all of the V1–V3 pairs at 3.61 Å, all at 3.63 Å, all of the V2–V3 pairs at 3.64 Å and none of the V1–V2 pairs at 5.28 Å)", "energy_meV_per_magnetic_atom": -3.6}, {"order": "spins opposed in none of the V1–V2 pairs at 3.51 Å, none of the V1–V3 pairs at 3.61 Å, none at 3.63 Å, all of the V2–V3 pairs at 3.64 Å and all of the V1–V2 pairs at 5.28 Å", "energy_meV_per_magnetic_atom": -2.3}, {"order": "spins opposed in none of the V1–V2 pairs at 3.51 Å, all of the V1–V3 pairs at 3.61 Å, none at 3.63 Å, none of the V2–V3 pairs at 3.64 Å and all of the V1–V2 pairs at 5.28 Å", "energy_meV_per_magnetic_atom": -1.8}, {"order": "parallel spins", "energy_meV_per_magnetic_atom": 0}, {"order": "spins opposed in all of the V1–V2 pairs at 3.51 Å, all of the V1–V3 pairs at 3.61 Å, all at 3.63 Å, all of the V2–V3 pairs at 3.64 Å and none of the V1–V2 pairs at 5.28 Å", "energy_meV_per_magnetic_atom": 15.9}]}, "structure": {"cell": {"a": 8.857, "b": 5.093, "c": 13.178, "beta": 90.46}, "sites": [["V", "4a", 0, 0.0117, 0], ["V", "4a", 0.1656, 0.4723, 0.1649], ["V", "4a", 0.3226, 0.0318, 0.8339], ["O", "4a", 0.1082, 0.2008, 0.0706], ["O", "4a", 0.2728, 0.2981, 0.2377], ["O", "4a", 0.3578, 0.2769, 0.9088], ["F", "4a", 0.0206, 0.301, 0.5765], ["F", "4a", 0.1541, 0.1151, 0.4084], ["F", "4a", 0.1819, 0.199, 0.7412], ["F", "4a", 0.3145, 0.4002, 0.5702], ["F", "4a", 0.4539, 0.2227, 0.3982], ["F", "4a", 0.4773, 0.0978, 0.7353]], "relaxed_in": "r²SCAN+U (U = 1 eV on V)", "starting_structure": "a calculated one from the Materials Project"}, "ground_state": {"method": "r²SCAN+U", "program": "dft", "energy_above_hull_meV_per_atom": 19}, "notes_on_the_results": {"notes": ["By their coarse meshes of k-points, the list's energies can be several meV off.", "The crystal lies 19 meV per atom above another structure of this formula, one from our own calculations in space group Cc too but with its atoms arranged differently.", "Spins are parallel out to 3.51 Å, and opposed in all of the V1–V3 pairs at 3.61 Å and in all at 3.63 Å. The pairs that O or F bridges at over 140° are V–O–V at 3.51 to 3.67 Å (154 to 160°), 2/3 opposed; and V–F–V at 3.69 Å (144°) and 3.78 Å (153 to 155°), 2/3 opposed.", "This is the lowest state found from 30 collinear starts. The list's distances and energies, per V, are from rougher runs with fewer k-points, on the structure relaxed from parallel spins. With the full k-points, and relaxed only where that promised a gain, this state lies 3.6 meV per V below parallel spins. Relaxing this order promised next to no gain, so its structure is the one to which the parallel start relaxed. The list leaves out further states, from −1.8 up.", "The electrons with a U may settle in several states, and this is the lowest that a search found in this cell."]}}